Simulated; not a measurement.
{"series": "Groups on a site of S, in monolayer ZrS₂", "what_changes": "what is put in", "about": "These values are gathered from the members' own records, and the series may have further members that aren't given here. A pair of members is compared in the methods that have both. The methods disagree on it if two put it in opposite orders, each by more than any stated margin, and it's otherwise too close to tell if one is within that margin. Signs are counted likewise. A percentage is null where the mean size is within the margin. Agreement between methods doesn't show that they're right.", "quantities": [{"quantity": "the neutral defect's formation energy, with every element from its own phase, in eV", "methods_and_checks": ["Plane-wave DFT, of single defects or pairs in free-standing monolayers, in cells of 72 to 252 sites at Γ, with no spin–orbit coupling. Each charge's lowest shape and spin was searched for, and charged cells are corrected to a lone defect. HSE06, r²SCAN+rVV10 and rev-vdW-DF2 are relaxed on their own lattices. The screened hybrid, whose exact exchange follows the sheet's screening, is a single point on HSE06's structure. X_Y is X on a site of Y, v a vacancy, ad an adatom and i an interstitial. The levels missed their lab check, by about 15% of the gap against 12 that were measured on substrates, and ordered those no better than chance. HSE06's type of doping was right in 24 of 26 cases. No formation energy was checked against a measurement."], "members": [{"member": "CH_S", "note": "In rev-vdW-DF2 a carrier spreads over the cell, unlike in HSE06.", "HSE06": 4.18, "r²SCAN+rVV10": 4.02, "rev-vdW-DF2": 3.73}, {"member": "NH_S", "HSE06": 0.3, "r²SCAN+rVV10": 0.14, "rev-vdW-DF2": 0.16}, {"member": "OH_S", "note": "A carrier spreads over the cell, so this value depends on the cell's size. In r²SCAN+rVV10 it moves by +0.09 eV from Γ to the zone's boundary.", "HSE06": -1.55, "r²SCAN+rVV10": -1.86, "rev-vdW-DF2": -1.98}, {"member": "NH₃_S", "note": "At the charge 0 the same atoms were 0.6 eV lower as another defect, in HSE06, which isn't counted.", "HSE06": 0.84, "r²SCAN+rVV10": 0.72, "rev-vdW-DF2": 0.71}, {"member": "CN_S", "note": "A carrier spreads over the cell, so this value depends on the cell's size. In r²SCAN+rVV10 it moves by +0.10 eV from Γ to the zone's boundary.", "HSE06": 3.33, "r²SCAN+rVV10": 3.01, "rev-vdW-DF2": 2.75}, {"member": "CO_S", "HSE06": 1.83, "r²SCAN+rVV10": 1.64, "rev-vdW-DF2": 1.33}, {"member": "N₂_S", "HSE06": 2.99, "r²SCAN+rVV10": 2.64, "rev-vdW-DF2": 2.4}, {"member": "NO_S", "note": "At the charge 0 the same atoms were 0.1 eV lower as another defect, in HSE06, which isn't counted.", "HSE06": -0.45, "r²SCAN+rVV10": -0.89, "rev-vdW-DF2": -1.02}, {"member": "O₂_S", "note": "At the charge 0 the same atoms were 0.4 eV lower as another defect, in HSE06, which isn't counted.", "HSE06": -3.39, "r²SCAN+rVV10": -3.79, "rev-vdW-DF2": -3.94}], "agreement": {"margin": 0.1, "all methods": {"on_each_member's_sign": {"agree": 9, "disagree": 0}, "on_each_pair's_order": {"agree": 36, "disagree": 0}}, "r²SCAN+rVV10 against HSE06": {"on_each_member's_sign": {"agree": 9, "disagree": 0}, "on_each_pair's_order": {"agree": 36, "disagree": 0}, "mean_difference": -0.272, "mean_absolute_difference_as_percent_of_the_mean_size": 13.0, "mean_absolute_difference_in_changes_between_members_as_percent_of_their_mean_size": 4.7}, "rev-vdW-DF2 against HSE06": {"on_each_member's_sign": {"agree": 9, "disagree": 0}, "on_each_pair's_order": {"agree": 36, "disagree": 0}, "mean_difference": -0.438, "mean_absolute_difference_as_percent_of_the_mean_size": 20.9, "mean_absolute_difference_in_changes_between_members_as_percent_of_their_mean_size": 6.6}}}, {"quantity": "the (+1/0) level, in eV above the middle of each method's own gap", "methods_and_checks": ["Plane-wave DFT, of single defects or pairs in free-standing monolayers, in cells of 72 to 252 sites at Γ, with no spin–orbit coupling. Each charge's lowest shape and spin was searched for, and charged cells are corrected to a lone defect. HSE06, r²SCAN+rVV10 and rev-vdW-DF2 are relaxed on their own lattices. The screened hybrid, whose exact exchange follows the sheet's screening, is a single point on HSE06's structure. X_Y is X on a site of Y, v a vacancy, ad an adatom and i an interstitial. The levels missed their lab check, by about 15% of the gap against 12 that were measured on substrates, and ordered those no better than chance. HSE06's type of doping was right in 24 of 26 cases. No formation energy was checked against a measurement."], "members": [{"member": "CH_S", "note": "HSE06's gap is 2.05 eV. In rev-vdW-DF2 a carrier spreads over the cell, unlike in HSE06. In HSE06 the charge 0 is never the lowest (negative U).", "HSE06": 0.43, "screened hybrid": 0.2, "r²SCAN+rVV10": 0.09, "rev-vdW-DF2": -0.05}, {"member": "NH_S", "note": "No such level was found in or near the gap."}, {"member": "OH_S", "note": "HSE06's gap is 2.05 eV. A carrier spreads over the cell, so this is a shallow, band-like level whose depth is mostly set by the cell's size, above all in the screened hybrid. In r²SCAN+rVV10 it moves by +0.06 eV from Γ to the zone's boundary.", "HSE06": 0.8, "screened hybrid": 0.8, "r²SCAN+rVV10": 0.58, "rev-vdW-DF2": 0.39}, {"member": "NH₃_S", "note": "HSE06's gap is 2.05 eV. A carrier spreads over the cell at one of the two charges, so this value depends on the cell's size. In r²SCAN+rVV10 it moves by -0.10 eV from Γ to the zone's boundary. In HSE06 at the charge 0 the group has parted, so this level includes breaking its bond. At the charge +1, r²SCAN+rVV10 has another shape or spin than HSE06, and rev-vdW-DF2 starts from that. At the charge 0 the same atoms were 0.6 eV lower as another defect, in HSE06, which isn't counted. In HSE06 the charge +1 is never the lowest (negative U).", "HSE06": 0.34, "screened hybrid": 0.16, "r²SCAN+rVV10": 0.32, "rev-vdW-DF2": 0.34}, {"member": "CN_S", "note": "HSE06's gap is 2.05 eV. A carrier spreads over the cell, so this is a shallow, band-like level whose depth is mostly set by the cell's size, above all in the screened hybrid. In r²SCAN+rVV10 it moves by +0.06 eV from Γ to the zone's boundary. In the screened hybrid the charge 0 is never the lowest (negative U).", "HSE06": 0.79, "screened hybrid": 0.78, "r²SCAN+rVV10": 0.56, "rev-vdW-DF2": 0.37}, {"member": "CO_S", "note": "HSE06's gap is 2.05 eV. In rev-vdW-DF2 a carrier spreads over the cell, unlike in HSE06. In HSE06 the charge +1 is never the lowest (negative U).", "HSE06": 0.38, "screened hybrid": 0.26, "r²SCAN+rVV10": 0.24, "rev-vdW-DF2": 0.24}, {"member": "N₂_S", "note": "HSE06's gap is 2.05 eV. In r²SCAN+rVV10, rev-vdW-DF2, r²SCAN+rVV10 with spin–orbit coupling and r²SCAN+rVV10 in the large cell a carrier spreads over the cell, unlike in HSE06. At the charge +1, r²SCAN+rVV10 has another shape or spin than HSE06, and rev-vdW-DF2 starts from that. At the charge +1 the same atoms were 0.2 eV lower as another defect, in HSE06, which isn't counted. In HSE06 the charge 0 is never the lowest (negative U).", "HSE06": 0.24, "screened hybrid": 0.2, "r²SCAN+rVV10": 0.29, "rev-vdW-DF2": 0.3}, {"member": "NO_S", "note": "HSE06's gap is 2.05 eV. In HSE06 and the screened hybrid the perfect sheet's own level for trapped holes is deeper than this one or within 0.2 eV of it, so in this step the defect holds them little better, if at all. At the charge +1 the same atoms were 0.6 eV lower as another defect, in r²SCAN+rVV10's rough search, which isn't counted. At the charge 0 the same atoms were 0.1 eV lower as another defect, in HSE06, which isn't counted. In HSE06 the charge +1 is never the lowest (negative U).", "HSE06": -1.15, "screened hybrid": -1.32, "r²SCAN+rVV10": -1.31, "rev-vdW-DF2": -1.21}, {"member": "O₂_S", "note": "HSE06's gap is 2.05 eV. In HSE06 and the screened hybrid the perfect sheet's own level for trapped holes is deeper than this one or within 0.2 eV of it, so in this step the defect holds them little better, if at all. At the charge +1 the carrier is lower when spread over the cell in r²SCAN+rVV10, where a higher state that holds it is counted. At the charge +1 the same atoms were 1.0 eV lower as another defect, in r²SCAN+rVV10's rough search, which isn't counted. At the charge 0 the same atoms were 0.4 eV lower as another defect, in HSE06, which isn't counted. In HSE06 the charge +1 is never the lowest (negative U).", "HSE06": -1.2, "screened hybrid": -1.25, "r²SCAN+rVV10": -1.24}], "agreement": {"margin": 0.1, "all methods": {"on_each_member's_sign": {"agree": 7, "disagree": 0, "too_close_to_tell": 1}, "on_each_pair's_order": {"agree": 16, "disagree": 1, "too_close_to_tell": 11}}, "screened hybrid against HSE06": {"on_each_member's_sign": {"agree": 8, "disagree": 0}, "on_each_pair's_order": {"agree": 20, "disagree": 0, "too_close_to_tell": 8}, "mean_difference": -0.1, "mean_absolute_difference_as_percent_of_the_mean_size": 15.0, "mean_absolute_difference_in_changes_between_members_as_percent_of_their_mean_size": 12.0}, "r²SCAN+rVV10 against HSE06": {"on_each_member's_sign": {"agree": 7, "disagree": 0, "too_close_to_tell": 1}, "on_each_pair's_order": {"agree": 20, "disagree": 1, "too_close_to_tell": 7}, "mean_difference": -0.138, "mean_absolute_difference_as_percent_of_the_mean_size": 22.5, "mean_absolute_difference_in_changes_between_members_as_percent_of_their_mean_size": 17.9}, "rev-vdW-DF2 against HSE06": {"on_each_member's_sign": {"agree": 6, "disagree": 0, "too_close_to_tell": 1}, "on_each_pair's_order": {"agree": 10, "disagree": 1, "too_close_to_tell": 10}, "mean_difference": -0.207, "mean_absolute_difference_as_percent_of_the_mean_size": 38.0, "mean_absolute_difference_in_changes_between_members_as_percent_of_their_mean_size": 39.9}}}, {"quantity": "the (0/-1) level, in eV above the middle of each method's own gap", "methods_and_checks": ["Plane-wave DFT, of single defects or pairs in free-standing monolayers, in cells of 72 to 252 sites at Γ, with no spin–orbit coupling. Each charge's lowest shape and spin was searched for, and charged cells are corrected to a lone defect. HSE06, r²SCAN+rVV10 and rev-vdW-DF2 are relaxed on their own lattices. The screened hybrid, whose exact exchange follows the sheet's screening, is a single point on HSE06's structure. X_Y is X on a site of Y, v a vacancy, ad an adatom and i an interstitial. The levels missed their lab check, by about 15% of the gap against 12 that were measured on substrates, and ordered those no better than chance. HSE06's type of doping was right in 24 of 26 cases. No formation energy was checked against a measurement."], "members": [{"member": "CH_S", "note": "HSE06's gap is 2.05 eV. In rev-vdW-DF2 a carrier spreads over the cell, unlike in HSE06. In HSE06 the charge 0 is never the lowest (negative U).", "HSE06": -0.55, "screened hybrid": -0.54, "r²SCAN+rVV10": -0.49, "rev-vdW-DF2": -0.35}, {"member": "NH_S", "note": "No such level was found in or near the gap."}, {"member": "OH_S", "note": "HSE06's gap is 2.05 eV. A carrier spreads over the cell at one of the two charges, so this value depends on the cell's size. In r²SCAN+rVV10 it moves by -0.04 eV from Γ to the zone's boundary. In HSE06 at the charge -1 the group has parted, so this level includes breaking its bond. At the charge -1 the carrier is lower when spread over the cell in HSE06, where a higher state that holds it is counted.", "HSE06": 1.19, "screened hybrid": 1.07, "r²SCAN+rVV10": 1.21, "rev-vdW-DF2": 1.16}, {"member": "NH₃_S", "note": "No such level was found in or near the gap."}, {"member": "CN_S", "note": "HSE06's gap is 2.05 eV. A carrier spreads over the cell at one of the two charges, so this value depends on the cell's size. In r²SCAN+rVV10 it moves by -0.04 eV from Γ to the zone's boundary. In the screened hybrid the charge 0 is never the lowest (negative U).", "HSE06": 0.83, "screened hybrid": 0.74, "r²SCAN+rVV10": 0.85, "rev-vdW-DF2": 0.79}, {"member": "CO_S", "note": "HSE06's gap is 2.05 eV. In HSE06 the charge 0 is never the lowest (negative U).", "HSE06": 0.25, "screened hybrid": 0.12, "r²SCAN+rVV10": 0.13, "rev-vdW-DF2": 0.18}, {"member": "N₂_S", "note": "HSE06's gap is 2.05 eV. In HSE06 the charge 0 is never the lowest (negative U).", "HSE06": 0.12, "screened hybrid": 0.0, "r²SCAN+rVV10": 0.01, "rev-vdW-DF2": 0.06}, {"member": "NO_S", "note": "HSE06's gap is 2.05 eV. At the charge 0 the same atoms were 0.1 eV lower as another defect, in HSE06, which isn't counted.", "HSE06": -0.5, "screened hybrid": -0.49, "r²SCAN+rVV10": -0.49, "rev-vdW-DF2": -0.56}, {"member": "O₂_S", "note": "No such level was found in or near the gap, though a (0/-2) level was."}], "agreement": {"margin": 0.1, "all methods": {"on_each_member's_sign": {"agree": 5, "disagree": 0, "too_close_to_tell": 1}, "on_each_pair's_order": {"agree": 14, "disagree": 0, "too_close_to_tell": 1}}, "screened hybrid against HSE06": {"on_each_member's_sign": {"agree": 5, "disagree": 0, "too_close_to_tell": 1}, "on_each_pair's_order": {"agree": 14, "disagree": 0, "too_close_to_tell": 1}, "mean_difference": -0.0733, "mean_absolute_difference_as_percent_of_the_mean_size": 14.0, "mean_absolute_difference_in_changes_between_members_as_percent_of_their_mean_size": 8.7}, "r²SCAN+rVV10 against HSE06": {"on_each_member's_sign": {"agree": 5, "disagree": 0, "too_close_to_tell": 1}, "on_each_pair's_order": {"agree": 14, "disagree": 0, "too_close_to_tell": 1}, "mean_difference": -0.02, "mean_absolute_difference_as_percent_of_the_mean_size": 9.9, "mean_absolute_difference_in_changes_between_members_as_percent_of_their_mean_size": 10.1}, "rev-vdW-DF2 against HSE06": {"on_each_member's_sign": {"agree": 5, "disagree": 0, "too_close_to_tell": 1}, "on_each_pair's_order": {"agree": 14, "disagree": 0, "too_close_to_tell": 1}, "mean_difference": -0.01, "mean_absolute_difference_as_percent_of_the_mean_size": 13.4, "mean_absolute_difference_in_changes_between_members_as_percent_of_their_mean_size": 11.4}}}]}